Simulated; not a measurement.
{"formula": "Cs2TlGaCl6", "space_group": "Fm-3m", "property": "effective masses", "method": {"name": "r²SCAN+rVV10 without spin–orbit coupling or phonons, as the bare bands' conductivity masses, averaged over each edge's carriers at 300 K", "program": "The DFT code and BoltzTraP2 26.3.1", "known_error": "In our tests against HSE06 with spin–orbit coupling, r²SCAN's mean masses were 8% off for the electrons of 12 semiconductors and 13% off for the holes of nine, which were mostly too light."}, "notes": ["The distance to the next band is the least at one k-point, among the states within 0.1 eV of the edge.", "Spin–orbit coupling on its heavy atoms can change the masses markedly.", "The remaining notes are on the crystal's structure and ground state.", "Without spin–orbit coupling, the gap in r²SCAN+rVV10 of a halide of Tl or Pb is typically about 10% too narrow."], "values": {"electron_mass_mₑ": 0.39, "electron_density_of_states_mass_mₑ": 0.97, "effective_density_of_conduction_states_at_300_K_per_cm3": 2.4e+19, "conduction_bottom_at": "L", "distance_to_the_next_conduction_band_eV": 2.78, "hole_mass_mₑ": 0.76, "hole_density_of_states_mass_mₑ": 2.6, "effective_density_of_valence_states_at_300_K_per_cm3": 1.1e+20, "valence_top_at": "X", "distance_to_the_next_valence_band_eV": 0.93}, "structure": {"cell": {"a": 10.703}, "sites": [["Cs", "8c", 0.25, 0.25, 0.25], ["Tl", "4a", 0, 0, 0], ["Ga", "4b", 0.5, 0.5, 0.5], ["Cl", "24e", 0.2785, 0, 0]], "relaxed_in": "r²SCAN+rVV10", "starting_structure": "a calculated one from the Open Quantum Materials Database"}, "ground_state": {"method": "r²SCAN+rVV10", "program": "dft", "energy_above_hull_meV_per_atom": 31, "magnetic_order": "none"}, "run_times": {"this_property": ["r²SCAN+rVV10 single point with band energies (10 atoms, 3×3×3 k-mesh, bands at 16 k-points): 7 s on 4 vCPUs (Intel Xeon).", "r²SCAN+rVV10 single point with band energies, 5 runs (10 atoms, 3×3×3 k-mesh): from 4 s (bands at 80 k-points) to 15 s (bands at 320 k-points) on 16 vCPUs, summing to 38 s.", "BoltzTraP2, band interpolation and Boltzmann transport (10 atoms, 2 bands, 364 irreducible k-points): 6 s on 4 vCPUs (Intel Xeon).", "Together these used 11 vCPU-minutes."]}}